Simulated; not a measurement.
{"formula": "TiRuP", "space_group": "P-62m", "property": "Raman spectrum", "method": {"name": "harmonic modes at Γ, from force constants by perturbation theory in r²SCAN", "program": "The DFT code, with our own scripts for the modes and their symmetries", "known_error": "In our tests on 8 metals, half of 23 measured Raman lines were met within 2.1%, but three were 13 to 15% off."}, "notes": ["Only a few kinds of bond are examined in naming a mode's motion, so it may also stretch others.", "The lines' areas aren't calculated.", "The k-points can move a metal's low modes far: in our tests a denser mesh raised one by half in one metal, and made a large imaginary one real in another.", "The remaining notes are on the crystal's structure and ground state.", "A real form can lie above another if it is made at high pressure or temperature. DFT can also misrank two forms, as r²SCAN puts rutile above anatase, and hcp Co above bcc."], "caution": "Some of these results are doubtful; see the notes after them.", "values": {"lines_allowed_by_symmetry": 10, "strongest_line_cm-1": null, "strongest_line_percent_of_area": null, "strongest_line_efficiency_1e-9_per_cm_per_sr": null, "total_efficiency_1e-9_per_cm_per_sr": null, "lines": [{"frequency_cm-1": 80, "symmetry": "E″", "kinetic_energy_and_motion": "Ru 100%"}, {"frequency_cm-1": 154, "symmetry": "E′", "kinetic_energy_and_motion": "Ti 63%, P 29%"}, {"frequency_cm-1": 183, "symmetry": "E′", "kinetic_energy_and_motion": "Ti 71%, Ru 29%"}, {"frequency_cm-1": 212, "symmetry": "E″", "kinetic_energy_and_motion": "Ti 100%"}, {"frequency_cm-1": 221, "symmetry": "E′", "kinetic_energy_and_motion": "Ru 80%"}, {"frequency_cm-1": 236, "symmetry": "A1′", "kinetic_energy_and_motion": "Ti 99%"}, {"frequency_cm-1": 270, "symmetry": "A1′", "kinetic_energy_and_motion": "Ru 99%"}, {"frequency_cm-1": 326, "symmetry": "E′", "kinetic_energy_and_motion": "P 68%, Ti 21%; stretches Ru–P"}, {"frequency_cm-1": 387, "symmetry": "E′", "kinetic_energy_and_motion": "P 86%; stretches Ru–P"}, {"frequency_cm-1": 398, "symmetry": "E′", "kinetic_energy_and_motion": "P 88%; stretches Ru–P"}], "optical_modes_by_where_symmetry_allows_them": {"Raman": "2A1′ + 2E″", "infrared": "3A2″", "Raman and infrared": "6E′", "neither Raman nor infrared": "A1″ + 2A2′"}}, "structure": {"cell": {"a": 6.223, "c": 3.663}, "sites": [["Ti", "3f", 0.4173, 0, 0], ["Ru", "3g", 0.7489, 0, 0.5], ["P", "1a", 0, 0, 0], ["P", "2d", "1/3", "2/3", 0.5]], "relaxed_in": "r²SCAN", "starting_structure": "a calculated one from the Materials Project"}, "ground_state": {"method": "r²SCAN", "program": "dft", "energy_above_hull_meV_per_atom": 12, "magnetic_order": "none"}, "notes_on_the_results": {"notes": ["In r²SCAN the crystal has no gap, so any laser would be in resonance.", "A separate calculation of its harmonic spectrum, by frozen waves, found no imaginary mode at its own wavevectors.", "The remaining notes are on the crystal's structure and ground state.", "The crystal lies 12 meV per atom above another structure of this formula, one built by analogy with a form of TiFeP, in space group Pnma."]}, "run_times": {"this_property": ["r²SCAN DFPT Γ-point phonons with their ground state (9 atoms, 896 k-points): 10 min on 16 vCPUs (AMD EPYC)."]}}